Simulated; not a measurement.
{"property": "XPS core-level shifts at a defect", "host": "monoclinic HfO₂", "formula": "HfO2", "space_group": "P2_1/c", "defect": "Si on a site of Hf next to Y on a site of Hf", "symbol": "Si_Hf–Y_Hf(-1)", "charge": -1, "series": ["Core-level shifts of Y in monoclinic HfO₂", "Core-level shifts of Si in monoclinic HfO₂", "Core-level shifts of the host's atoms around a guest on a site of Hf next to Y on a site of Hf in monoclinic HfO₂"], "method": "Every value is calculated by DFT, and not measured, in the plane-wave PAW program VASP 6.6.1. The cell has 144 sites, on a lattice from r²SCAN in our DFT code, with one mean-value k-point, a cutoff of 410 eV and the PAW files Hf_sv_GW, O, Si_GW and Y_sv. The start is the lowest state of this charge in an earlier search of many sites, shapes and spins, in r²SCAN and HSE06. Its relaxation is in the meta-GGA r²SCAN, as a closed shell. That state's bonds, charges and core levels are used to choose at most three atoms, within 5.5 Å of the defect. On that structure, r²SCAN, the screened hybrid HSE06 and the GGA PBEsol give each one's binding energy as the difference of two total energies (ΔSCF), without and with a whole core hole. Its electron leaves the cell, the valence electrons relax, and the atoms and the other core electrons are held. The hole has no spin, and there is no spin–orbit coupling. Such an energy holds a constant of the PAW file, so only its shift is given, from a reference in the same supercell. Our own code aligns each cell with the perfect one by its far atoms' core levels, and takes out the potential of a charged defect's images, as Kumagai and Oba's point charges (Phys. Rev. B 89, 195205) in the crystal's calculated static permittivity. Bader charges are from critic2, with the smooth valence density summed in the whole density's basins, so they can differ from all-electron ones. The warm-ups start from neutral atoms' density, which in a charged cell draws a harmless warning from VASP's mixer (BRMIX).", "definitions": "A positive shift is to a higher binding energy. It's that between two peaks of one sample, with one Fermi level, in the limit of few defects. A defect that moves the Fermi level also moves all the peaks together, which isn't counted. A charged defect's own potential is counted, with no screening by free carriers or by a nearby defect of the other sign. The initial-state part is from the Kohn–Sham core level in the ground state, and the screening part is the rest, which is negative where the electrons screen the hole better than at the reference. The final state is the one that an SCF with a closed shell reached, and there are no satellites, widths or intensities. Few atoms lie beside a dilute defect, so a shift doesn't show that its peak could be seen. A small v is a vacancy.", "lab_check": "This method missed its lab check, whose mark was a mean miss of 25%. On 36 shifts of a host's atom with one or two known bonds changed, r²SCAN's mean miss was 0.63 eV, or 56% of the measured shifts' mean size (59% in HSE06 and 52% in PBEsol). Of the 34 that were measured at 0.3 eV or more, it gave 33 the right sign and 1 almost no shift, but it gave the smaller shift of Si–H in silicon the wrong sign. All are lines of O, C, Si, Ge or As, so no metal's line was checked, and none was measured at a lone defect in a bulk crystal. They are of the same bond at a surface, at an interface or in a film, where its strain, screening and charge differ. Our shift was too large in 13 of the 14 where our defect was charged (mostly O–H), and too small in 15 of the 22 where it was neutral. On 6 shifts between two forms of a guest, mostly in heavily doped or implanted samples, r²SCAN's mean miss was 2.55 eV (89%), with every sign right. Most of that miss is from two shifts in SiO₂ between forms of opposite charge, which it made about 2.5 times too large.", "known_error": "In our tests in r²SCAN, a cell about twice as large moved 35 shifts at 16 charged defects by a mean 0.02 eV (1.5% of their mean size) and at most 0.08, and 12 shifts at 6 neutral ones by a mean 0.04 eV (6%) and at most 0.15, at a deep defect in silicon. A cutoff of 600 eV with harder PAW files for the light elements moved 20 shifts by a mean 0.01 eV (0.7%). Like atoms' core levels in the perfect cells differ by up to 0.04 eV, and mostly by under 0.01, so a shift of under 0.1 eV means little. Searching 61 defects again, with three times the random moves, found a lower state at 7 of their 183 stable charges (4%).", "notes": ["In our tests on a few gas molecules, the frozen core of this PAW file for Si made Si 2p shifts about 10% larger than all-electron ΔSCF's in PySCF with bonds to F or Cl, and about 20% with bonds to O."], "lines": [{"line": "Y 3d", "atom": "Y1", "which": "the defect's own Y", "neighbours_in_r²SCAN": "7 O at 2.13 to 2.38 Å", "Bader_charge_in_r²SCAN_e": 2.24, "against": "the line of Y_Hf(-1) in the same crystal", "shift_eV": {"r²SCAN": 0.44, "HSE06": 0.46, "PBEsol": 0.41}, "agreement_between_methods": "The three methods agree on the sign. They span 0.05 eV, or 11% of their mean size.", "parts_in_r²SCAN_eV": {"initial_state": 0.43, "screening": 0.01}, "alignment_and_images_included_in_r²SCAN_eV": -0.04, "reference_sites_in_r²SCAN": [{"neighbours": "7 O at 2.16 to 2.35 Å", "Bader_charge_e": 2.23}], "shift_in_r²SCAN_in_a_cell_of_288_sites_eV": 0.42}, {"line": "Si 2p", "atom": "Si2", "which": "the defect's own Si", "neighbours_in_r²SCAN": "4 O at 1.64 to 1.71 Å", "Bader_charge_in_r²SCAN_e": 3.15, "against": "the line of Si_Hf(0) in the same crystal", "shift_eV": {"r²SCAN": -0.3, "HSE06": -0.29, "PBEsol": -0.3}, "agreement_between_methods": "The three methods agree on the sign. They span 0.01 eV, or 3% of their mean size.", "parts_in_r²SCAN_eV": {"initial_state": -0.35, "screening": 0.05}, "alignment_and_images_included_in_r²SCAN_eV": -0.21, "reference_sites_in_r²SCAN": [{"neighbours": "4 O at 1.64 to 1.73 Å", "Bader_charge_e": 3.15}], "shift_in_r²SCAN_in_a_cell_of_288_sites_eV": -0.32}, {"line": "O 1s", "atom": "O3", "which": "the O whose bonds the defect changes most, or one of several such, which is on or near a site of its own, 1.6 Å from the nearest part of the defect", "neighbours_in_r²SCAN": "1 Si at 1.64 Å, 1 Hf at 2.22 Å and 1 Y at 2.33 Å", "Bader_charge_in_r²SCAN_e": -1.5, "against": "the line of O on the same kind of site in the perfect crystal", "shift_eV": {"r²SCAN": 0.42, "HSE06": 0.42, "PBEsol": 0.36}, "shift_from_the_mean_line_of_all_its_sites_eV": {"r²SCAN": 0.18, "HSE06": 0.16, "PBEsol": 0.12}, "agreement_between_methods": "The three methods agree on the sign. They span 0.06 eV, or 15% of their mean size.", "parts_in_r²SCAN_eV": {"initial_state": 0.03, "screening": 0.39}, "alignment_and_images_included_in_r²SCAN_eV": -0.27, "reference_sites_in_r²SCAN": [{"share": 0.5, "neighbours": "4 Hf at 2.14 to 2.25 Å", "Bader_charge_e": -1.35, "shift_from_the_mean_eV": 0.24}, {"is_this_atom's": true, "share": 0.5, "neighbours": "3 Hf at 2.04 to 2.14 Å", "Bader_charge_e": -1.29, "shift_from_the_mean_eV": -0.24}], "shift_in_r²SCAN_in_a_cell_of_288_sites_eV": 0.39}], "structure_in_r²SCAN": {"shape": "One Y lies on a 7-fold site of Hf, with 7 O at 2.13 to 2.38 Å. One Si lies 0.77 Å from a 7-fold site of Hf, with 4 O at 1.64 to 1.71 Å. Those two atoms are 3.92 Å apart.", "largest_force_eV_per_Å": 0.03, "triplet_above_the_closed_shell_at_this_structure_and_k_point_eV": 4.72, "nearest_and_most_shifted_atoms": {"columns": "atom, x, y and z (Å from the defect's middle), Bader charge (e), and initial-state shift (eV; Hf 4f, O 1s, Si 2p and Y 3d) from its own site in the perfect crystal, or for one of the defect's own atoms from its reference", "rows": ["Y1 -1.179 1.507 0.426 +2.24 +0.43", "Si2 1.179 -1.507 -0.426 +3.15 -0.35", "O3 0.196 -0.198 -0.368 -1.50 +0.03", "O4 0.544 -2.569 0.651 -1.50 +0.48", "O5 0.676 -1.958 -1.948 -1.46 +0.45", "O6 2.774 -2.012 -0.782 -1.51 +0.42", "O7 0.585 2.648 0.781 -1.31 -0.53", "O8 -0.470 0.833 2.432 -1.30 -0.46", "O9 -1.975 3.064 -1.030 -1.36 -0.36", "O10 -2.376 0.433 -1.243 -1.36 -0.07", "O11 -2.896 0.358 1.477 -1.37 -0.43", "O12 -2.402 3.123 1.666 -1.35 -0.31", "O13 2.815 0.628 -1.265 -1.30 -0.68", "Hf14 -0.905 -0.620 -2.252 +2.62 -0.09", "O15 2.870 -2.243 1.845 -1.30 -0.81", "Hf16 2.061 -3.308 -2.673 +2.64 -0.01", "O17 2.352 0.473 1.539 -1.30 -0.91", "Hf18 3.390 -0.623 3.032 +2.64 -0.43"]}, "references": {"Si_Hf(0)": "One Si lies 0.52 Å from a 7-fold site of Hf, with 4 O at 1.64 to 1.73 Å.", "Y_Hf(-1)": "One Y lies on a 7-fold site of Hf, with 7 O at 2.16 to 2.35 Å."}, "primitive_cell_Å": ["5.1136 0.0000 -0.0068", "0.0000 5.1816 0.0000", "-0.8647 0.0000 5.2237"], "supercell_matrix": [[-1, 2, -1], [1, 2, 1], [2, -1, -1]], "nearest_image_Å": 12.4}, "run_times": ["r²SCAN relaxation in VASP, with core levels and a triplet's single point, 3 runs (144 atoms): 533 to 783 s each on 16 vCPUs (AMD EPYC, Intel Xeon).", "r²SCAN relaxation of the perfect cell in VASP, with core levels and Bader charges (144 atoms): 341 s on 16 vCPUs (AMD EPYC).", "r²SCAN single point in VASP, and its Bader charges in critic2, 4 runs (144 atoms): 196 to 290 s each on 16 vCPUs (AMD EPYC, Intel Xeon).", "r²SCAN single points without a core hole and with each, in VASP, from a semilocal warm-up, 4 runs (144 atoms): 379 to 922 s each on 16 vCPUs (AMD EPYC, Intel Xeon).", "HSE06 single point without a core hole, in VASP, from a semilocal warm-up, 4 runs (144 atoms): 1,096 to 2,164 s each on 16 vCPUs (AMD EPYC, Intel Xeon).", "HSE06 single point with a core hole, in VASP, from a semilocal warm-up, 7 runs (144 atoms): 1,254 to 2,227 s each on 16 vCPUs (AMD EPYC, Intel Xeon).", "PBEsol single points without a core hole and with each, in VASP, from a semilocal warm-up, 4 runs (144 atoms): 199 to 978 s each on 16 vCPUs (AMD EPYC).", "PBEsol single point without a core hole, in VASP, from a semilocal warm-up (144 atoms): 222 s on 16 vCPUs (AMD EPYC).", "r²SCAN relaxation in VASP, with core levels and a triplet's single point, 3 runs (288 atoms): 2,892 to 3,702 s each on 32 vCPUs (AMD EPYC, Intel Xeon).", "r²SCAN relaxation of the perfect cell in VASP, with core levels (288 atoms): 740 s on 32 vCPUs (AMD EPYC).", "r²SCAN single points without a core hole and with each, in VASP, from a semilocal warm-up, 4 runs (288 atoms): 517 to 4,049 s each on 32 vCPUs (AMD EPYC, Intel Xeon)."]}